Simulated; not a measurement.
{"formula": "Na2MoO4", "space_group": "Fddd", "property": "electric field gradients and quadrupole couplings", "method": {"name": "r²SCAN", "program": "dft", "known_error": "In our tests on 74 crystals, 83 quadrupole couplings of various elements lay typically 10% from the measured ones, and within 25% four times in five, though small ones can be far off."}, "notes": ["The gradients are for atoms at rest. Vzz is the tensor's principal value of largest size. A coupling is the size of eQVzz/h, for the isotope's tabulated quadrupole moment Q (Stone, IAEA, INDC(NDS)-0833, 2021).", "The remaining notes are on the crystal's structure and ground state.", "A real form can lie above another if it is made at high pressure or temperature. DFT can also misrank two forms, as r²SCAN puts rutile above anatase, and hcp Co above bcc.", "In a wide-gap oxide of Ti, V, Nb, Ta, Mo or W, the gap in r²SCAN is typically 0 to 15% below the measured edge of absorption, by our tests."], "caution": "Some of these results are doubtful; see the notes after them.", "values": {"sites": {"Na": {"Vzz_1e21_V_per_m2": -1.79, "asymmetry": 0.5, "Vzz_axis": "along c", "isotope": "23Na", "quadrupole_coupling_size_MHz": 4.49, "highest_NQR_line_MHz": 2.34}, "Mo": {"Vzz_1e21_V_per_m2": -5.49, "asymmetry": 0.65, "isotope": "95Mo", "quadrupole_coupling_size_MHz": 2.92, "highest_NQR_line_MHz": 0.819}, "O": {"Vzz_1e21_V_per_m2": -1.41, "asymmetry": 0.88, "isotope": "17O", "quadrupole_coupling_size_MHz": 0.871, "highest_NQR_line_MHz": 0.235}}}, "structure": {"origin_choice": 2, "cell": {"a": 6.388, "b": 10.332, "c": 12.662}, "sites": [["Na", "16f", 0.125, 0.444, 0.125], ["Mo", "8a", 0.125, 0.125, 0.125], ["O", "32h", 0.0322, 0.2708, 0.4524]], "relaxed_in": "r²SCAN", "starting_structure": "a calculated one from the Materials Project"}, "ground_state": {"method": "r²SCAN", "program": "dft", "energy_above_hull_meV_per_atom": 37, "magnetic_order": "none"}, "notes_on_the_results": {"notes": ["Where the asymmetry is near 1, Vzz's sign and axis say little.", "The remaining notes are on the crystal's structure and ground state.", "The crystal lies 37 meV per atom above another structure of this formula, a measured one (COD 2240655) in space group Fd-3m."]}, "run_times": {"this_property": ["r²SCAN single point with electric field gradients (14 atoms, 180 k-points): 10 s on 4 vCPUs (AMD EPYC)."]}}